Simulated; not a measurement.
{"formula": "Y3ScCu4", "space_group": "P4/mmm", "property": "pair of antisites", "of": {"defect": "Sc and Y on each other's sites", "charge": 0}, "method": {"name": "r²SCAN supercell, relaxed in a fixed cell", "program": "dft", "known_error": "It wasn't checked against measurement; in our tests larger cells changed it by up to 0.52 eV, and may change it by more where the two atoms aren't neighbours or leave their sites."}, "notes": ["Two nearby atoms of unlike elements, from among Cu, Sc and Y, were exchanged in a supercell of 64 atoms that repeats every 9.6 Å, and all atoms were relaxed in the fixed cell.", "An element's sites are numbered in the order in which the structure lists them."], "structure": {"cell": {"a": 3.405, "c": 13.653}, "sites": [["Y", "1a", 0, 0, 0], ["Y", "2g", 0, 0, 0.2574], ["Sc", "1b", 0, 0, 0.5], ["Cu", "2h", 0.5, 0.5, 0.1273], ["Cu", "2h", 0.5, 0.5, 0.3949]], "relaxed_in": "r²SCAN", "starting_structure": "a calculated one from the Alexandria database"}, "values": {"energy_to_exchange_two_nearby_atoms_eV": 0.03}, "ground_state": {"method": "r²SCAN", "program": "dft", "energy_above_hull_meV_per_atom": 23, "magnetic_order": "none"}, "notes_on_the_results": {"notes": ["The cheapest pair is Sc–Y1 (6.83 Å), whose exchange takes 0.03 eV.", "The mean distance to the atoms that were nearest to each site goes from 2.80 to 2.92 Å with Y on Sc's site (8 Cu) and from 2.97 to 2.83 Å with Sc on Y1's site (8 Cu).", "A learned potential (PET-OMat) gave DFT its first guesses, and found no other low minimum by pushing the atoms around this pair, leaving aside any in which it goes back. Also relaxed: Sc–Y1 (7.63 Å), 0.03 eV higher; Sc–Y2 (3.31 Å), 0.09 eV higher. Further pairs were relaxed only with that potential, which puts Cu2–Sc (2.80 Å), Cu1–Y2 (2.99 Å), Cu2–Y2 (3.05 Å) and 3 more higher, though it can misrank them."]}, "run_times": {"this_property": ["The learned potential PET-OMat, relaxations of a supercell with an antisite pair (64 atoms, 9 defect positions): 32 s on 16 vCPUs (AMD EPYC).", "r²SCAN relaxation in a fixed cell, 4 runs (64 atoms, 18 k-points, 4 steps): 19 to 45 s each on 16 vCPUs (AMD EPYC), summing to 2.2 min.", "r²SCAN single point, 9 runs (64 atoms): from 34 s (18 k-points, spin-polarised) to 2.4 min (108 k-points) on 16 vCPUs, summing to 12 min.", "r²SCAN single point, 2 runs (8 atoms): 11 s (144 k-points) and 23 s (864 k-points) on 4 vCPUs (Intel Xeon).", "Together these used 4.0 vCPU-hours.", "Its runs, timed or not, include those on the perfect crystal."]}}